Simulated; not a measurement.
{"title": "A matched pair for the selective deposition of Mo: MoCl₅, with EtI as the inhibitor, on TiN(100) and on SiO₂", "precursor": "MoCl₅ [molybdenum pentachloride]", "inhibitor": "EtI [iodoethane]", "co-reactant": "H₂ [hydrogen]", "series": ["Selective deposition: each precursor, after EtI [iodoethane], on two surfaces. The first is bare TiN(100), and the second is amorphous SiO₂ with 4.1 OH per nm²", "Selective deposition: MoCl₅ [molybdenum pentachloride], after each inhibitor, on two surfaces. The first is bare TiN(100), and the second is amorphous SiO₂ with 4.1 OH per nm²"], "method": "Plane-wave PAW DFT, on periodic slabs. Learned potentials quenched any glass and proposed the poses and paths, and r²SCAN+rVV10 refined the lowest, so it gives the structures, bond lengths and charges. The other functionals' energies are single points on those structures, with hybrids only where the slab has a gap. A lower pose or path may exist, and only a few sorts of first reaction were searched. On a layer those were up to three sorts at what is left of the surface, and one attack on the inhibitor.", "known_errors": "Such calculations failed our test of whether they predict a measured selectivity. A kinetic rule, which we fixed beforehand, turned their energies into a call of growth on one surface, on the other, or with no selectivity. It was right for 22 of 50 published cases (44%), where always saying “no selectivity” is right for 25. Of the 25 selective cases it got 6 and had 3 backwards, and it called 9 of the other 25 selective. Where all the functionals agreed it was right for 19 of 38. On 24 further cases it got 11, as does that same guess. This tests the slabs, the energies and that rule together, and says nothing of any one energy's accuracy. The simpler comparisons of rates that are given here weren't tested themselves, and neither they nor the methods' agreement should be read as a forecast of whether or where a film grows. Each surface is one small, ideal patch, which is taken to stay as it is. A rate is that of the most reactive site that was found, however scarce, so a face with few such sites can seem as reactive as one with many. Steps, grain boundaries, dirt, later reactions, the precursor's decomposition in the gas and the growth of nuclei are left out, so a ratio of first steps' rates isn't a film's selectivity. This method's transition states missed our check against measurements: r²SCAN+rVV10 put 18 of 19, mostly of small molecules on silicon and metals, lower against the gas than experiments do, and was off by 0.38 eV on average (76% of their mean size, or 3.7 decades in a rate at 250 °C), and rev-vdW-DF2 by 0.30 eV (59%). A second check judged r²SCAN+rVV10's mean errors by pass marks that we fixed beforehand. Its measurements are mostly of small molecules, and its desorptions mostly of weakly bound ones, near 200 K. The 55 free-energy barriers to desorption from metals were 22% off, mostly too high, which passes, but is no better than guessing one value for all (rev-vdW-DF2 was 30% off, mostly too low, and misses). Without Au and Ag r²SCAN+rVV10's error is 32%, which would miss. The 31 on bare oxides and graphite were 18% off, which passes (rev-vdW-DF2 was 29% off, and misses). The 20 prefactors of desorption were 1.5 decades off, mostly too high, which only just passes, but is no better than guessing one value for all. The 16 free-energy barriers to a first reaction on metals were 26% off, mostly too low, which misses (rev-vdW-DF2 was 26% off, mostly too low, and misses). The 14 free-energy barriers to a layer's decomposition on metals were 51% off, mostly too high, which misses, and is no better than guessing one value for all (rev-vdW-DF2 was 50% off, and misses). The worst was four times too high, in a perfect layer that left its fragments no free site, and 3 more layers gave no value. The 10 chances that a precursor reacts at a collision were 4.2 decades off, too high in 8, which misses, and is no better than guessing one value for all (rev-vdW-DF2 was 4.0 decades off, too high in 8, and misses). About half of those references are our estimates from the dose that saturates a face, whereas the calculation is for its best site. The 12 chances that H₂ or CH₄ reacts at a collision with a metal were 1.6 decades off, too high in 12, which passes (rev-vdW-DF2 was 1.0 decades off, too high in 10, and passes). The 43 full layers' densities were 27% off, which misses. On metals the outcome was right for 42 of 43 molecules that react on heating, and 18 of 27 that leave whole, which misses. Another 5 of its slowest cases hadn't ended. No rate was checked for a precursor of Mo, Ru or Hf, on a native oxide, or for any precursor on a layer. The SiO₂ slab isn't in its lowest form. The values here count from the slab as it was prepared, unless they say otherwise.", "definitions": "Energies are electronic ones, in eV, with no zero-point term. A binding energy, a top and a reaction energy count from the surface and the molecule apart, and are negative where they lie lower. A reaction's top is its highest saddle, or what stands in for one, and its products may lie higher still. Its barrier is that top above the whole molecule's bound state, as it's given. No barrier was searched between that state and the gas or a path's start, so the desorption barrier is taken as the binding's size. A reaction's values are those of the site where its path was followed, and its product may lie lower at another. A table of the fastest reaction's rates takes each method's own fastest at each temperature. But on a layer each reaction's way in from the gas was followed too, and gives the top where it's the harder step. A layer's loss counts from the intact layer, with any co-reactant apart. It's that of one of the better-held molecules, so a weaker one may go sooner, and the last ones later. A method that has no value for it is given r²SCAN+rVV10's in the fates. Those and the uptakes are a freshly dosed layer's, before any co-reactant. A star marks what is bound to the surface, and ·H a molecule or ligand that has taken up a hydrogen.", "rates": {"about": "Rates are by transition-state theory, from each named method's energies on r²SCAN+rVV10's structures, with a value for each temperature. The spread is the range of the methods' logarithms. rev-vdW-DF2 and optB88-vdW are close kin, so their agreement shows little. Gases are ideal, with their translation, rigid rotation, symmetry number and spin. Calculated vibrations are r²SCAN+rVV10's harmonic ones, of the whole molecule and of the surface's light atoms that it engages. A small imaginary one counts as real, and any under 50 cm⁻¹ is raised to that. Vibrations from the clean face are r²SCAN+rVV10's harmonic ones for the same sort of state without the inhibitor, so they leave out any entropy that crowding takes. Estimated vibrations come from a rule of ours, which turns a gas's rigid motions into soft vibrations and is fitted to calculated ones, so their prefactors are only typical ones. On 919 calculated states, most of them outside that fit, it misses the free energy's thermal part by 12% on average (about 13-fold in a rate at 280 °C), and by far more with bulky ligands, so it's shifted to match a like calculated state where there is one. Every site is taken to cover 0.2 nm², to match the calculated one, to ignore its neighbours and to trap each molecule that strikes it while it's empty. Desorption follows from that by detailed balance. “At once” marks a constant over kT/h, about 10¹³ s⁻¹, where this theory fails and no spread is given. A reaction's rate is how fast an unreacted site is converted for good, if that were its only reaction. A product can fall back until its by-product leaves, or until a further step uses it up, which is assumed to take a second. Only the time that a site spends unreacted is counted, so a rate can exceed that step's. A reaction with no barrier, whose product lies below the bound molecule, is taken straight from the gas, with no wait as that molecule, so its rate is an upper limit. A layer's group that leaves as a molecule counts as lost only once it's in the gas. The rate includes the wait for a molecule, so it can't exceed the collisions, and methods that all reach that limit may still differ on the barrier. Tunnelling, other conformers and a weakly bound molecule's free gliding are left out, so the spread isn't the whole error. These are single steps on an ideal face, and not rates of growth.", "celsius": [250, 400, 550], "pressures_Pa": {"precursor": 10, "inhibitor": 100, "co-reactant": 100}}, "surfaces": {"TiN(100)": {"is": "bare TiN(100)", "work_function_eV": {"r²SCAN+rVV10": 2.79}}, "SiO₂": {"is": "amorphous SiO₂ with 4.1 OH per nm²", "note": "This is one patch of 1.5 nm² of one glass, whose sites differ from each other and from other patches'. It has strained small rings, and hollows about 5 Å deep.", "slab's_band_edges_from_the_vacuum_eV": {"r²SCAN+rVV10": {"highest_filled": -8.15, "lowest_empty": -1.93}, "HSE06-D3(BJ)": {"highest_filled": -9.09, "lowest_empty": -1.75}}}}, "precursor_on_the_clean_surfaces": {"TiN(100)": {"cell": "1.16 nm², 104 atoms before the gas, 3×3 k-points and 510 eV", "whole_molecule": {"held_by": "4 bonds between its Cl and the face's Ti and 1 bond between its Mo and the face's N", "shortest_distances_Å": {"its Cl to the face's Ti": 2.42, "its Mo to the face's N": 2.23}, "its_most_stretched_bond": "Mo–Cl, by 10%", "bader_charge_of_the_bound_molecule_e": -1.43, "binding_energy_eV": {"r²SCAN+rVV10": -6.57, "rev-vdW-DF2": -5.69, "optB88-vdW": -5.89, "spread": "0.88 eV (13%)"}, "vibrations": "calculated", "desorption": {"log10_prefactor_per_second_at_400_C": 18.9, "log10_rate_constant_per_second": {"r²SCAN+rVV10": [-43.1, -29.3, -20.5], "rev-vdW-DF2": [-34.6, -22.7, -15.1], "optB88-vdW": [-36.6, -24.2, -16.4], "spread": [8.5, 6.6, 5.4]}}}, "fastest_reaction_by_r²SCAN+rVV10_at_400_C": {"equation": "MoCl₅ → MoCl₄* + Cl*", "doubts": ["Some of these results are doubtful; see the notes after them."], "sort": "scission of its Mo–Cl bond", "lengths_at_its_top_Å": {"Mo–Cl, parting": 3.46}, "bader_charge_of_the_gas's_atoms_at_its_end_e": -1.78, "barrier_eV": {"r²SCAN+rVV10": 0.94, "rev-vdW-DF2": 0.86, "optB88-vdW": 0.83, "spread": "0.11 eV (12%)"}, "top_eV": {"r²SCAN+rVV10": -5.63, "rev-vdW-DF2": -4.83, "optB88-vdW": -5.07, "spread": "0.80 eV (14%)"}, "reaction_energy_eV": {"r²SCAN+rVV10": -6.79, "rev-vdW-DF2": -5.97, "optB88-vdW": -6.19, "spread": "0.82 eV (12%)"}, "vibrations": "calculated", "log10_prefactor_per_second_at_400_C": 12.8, "notes_on_the_results": {"doubts": ["By r²SCAN+rVV10 at 400 °C its product mostly falls back, so its rate rests on the assumed further step, and would be higher if that is quicker."]}}, "log10_rate_of_the_fastest_reaction_per_site_per_second": {"r²SCAN+rVV10": [2.2, 1.7, 1.4], "rev-vdW-DF2": [2.8, 2.2, 1.8], "optB88-vdW": [2.9, 2.3, 1.9], "spread": [0.7, 0.6, 0.5]}}, "SiO₂": {"cell": "1.45 nm², 101 atoms before the gas, 1×1 k-points and 540 eV", "whole_molecule": {"held_by": "1 bond between its Mo and the face's O and 1 hydrogen bond between its Cl and the face's H", "shortest_distances_Å": {"its Mo to the face's O": 2.28, "its Cl to the face's H": 2.11}, "bader_charge_of_the_bound_molecule_e": -0.04, "binding_energy_eV": {"r²SCAN+rVV10": -1.08, "rev-vdW-DF2": -0.9, "optB88-vdW": -1.18, "HSE06-D3(BJ)": -1.15, "spread": "0.28 eV (26%)"}, "vibrations": "calculated", "desorption": {"log10_prefactor_per_second_at_400_C": 17.6, "log10_rate_constant_per_second": {"r²SCAN+rVV10": [8.3, 10.4, 11.7], "rev-vdW-DF2": [10.0, 11.7, 12.8], "optB88-vdW": [7.4, 9.7, 11.1], "HSE06-D3(BJ)": [7.6, 9.9, 11.3], "spread": [2.6, 2.0, 1.7]}}}, "fastest_reaction_by_r²SCAN+rVV10_at_400_C": {"equation": "O–H* + MoCl₅ → O–MoCl₄* + HCl", "doubts": ["Some of these results are doubtful; see the notes after them."], "sort": "exchange of its Cl with the face's O–H", "lengths_at_its_top_Å": {"O–H, parting": 1.83, "H–Cl, forming": 1.31, "Mo–O, forming": 1.96}, "barrier_eV": {"r²SCAN+rVV10": 0.66, "rev-vdW-DF2": 0.6, "optB88-vdW": 0.56, "HSE06-D3(BJ)": 0.64, "spread": "0.10 eV (15%)"}, "top_eV": {"r²SCAN+rVV10": -0.41, "rev-vdW-DF2": -0.31, "optB88-vdW": -0.62, "HSE06-D3(BJ)": -0.51, "spread": "0.31 eV (76%)"}, "reaction_energy_with_the_by_product_in_the_gas_eV": {"r²SCAN+rVV10": -0.2, "rev-vdW-DF2": -0.15, "optB88-vdW": -0.4, "HSE06-D3(BJ)": -0.35, "spread": "0.25 eV (125%)"}, "the_same_with_the_product_settled_to_a_lower_form_which_the_rates_do_not_use_eV": {"r²SCAN+rVV10": -0.67, "rev-vdW-DF2": -0.5, "optB88-vdW": -0.65, "HSE06-D3(BJ)": -0.72, "spread": "0.22 eV (33%)"}, "desorption_barrier_of_the_by_product_eV": {"r²SCAN+rVV10": 0.34, "rev-vdW-DF2": 0.31, "optB88-vdW": 0.4, "HSE06-D3(BJ)": 0.37, "spread": "0.09 eV (26%)"}, "vibrations": "calculated", "log10_prefactor_per_second_at_400_C": 13.3, "notes_on_the_results": {"doubts": ["Another proposed path, which might be lower, came to nothing in DFT."]}}, "log10_rate_of_the_fastest_reaction_per_site_per_second": {"r²SCAN+rVV10": [3.1, 2.3, 1.8], "rev-vdW-DF2": [2.2, 1.6, 1.2], "optB88-vdW": [4.1, 3.7, 3.1], "HSE06-D3(BJ)": [3.8, 3.0, 2.4], "spread": [1.9, 2.1, 1.9]}, "other_reactions": [{"equation": "MoCl₅ → MoCl₄* + Cl*", "no_result": "DFT followed it, but its top, its product or its rate was unsound, so its values are left out. As calculated it wasn't clearly faster than those that are given, though it might be."}]}}, "inhibitor_on_the_clean_surfaces": {"TiN(100)": {"cell": "1.16 nm², 104 atoms before the gas, 3×3 k-points and 510 eV", "whole_molecule": {"held_by": "1 bond between its I and the face's Ti", "shortest_distances_Å": {"its I to the face's Ti": 3.06}, "bader_charge_of_the_bound_molecule_e": -0.04, "binding_energy_eV": {"r²SCAN+rVV10": -0.71, "rev-vdW-DF2": -0.6, "optB88-vdW": -0.7, "spread": "0.11 eV (15%)"}, "vibrations": "calculated", "desorption": {"log10_prefactor_per_second_at_400_C": 15.9, "log10_rate_constant_per_second": {"r²SCAN+rVV10": [10.3, 11.6, 12.3], "rev-vdW-DF2": [11.3, 12.4, 13.0], "optB88-vdW": [10.3, 11.6, 12.3], "spread": [1.0, 0.8, 0.7]}}}, "fastest_reaction_by_r²SCAN+rVV10_at_400_C": {"equation": "EtI → I* + C₂H₅*", "doubts": ["Some of these results are doubtful; see the notes after them."], "sort": "scission of its C–I bond", "bader_charge_of_the_gas's_atoms_at_its_end_e": -1.14, "reaction_energy_eV": {"r²SCAN+rVV10": -2.24, "rev-vdW-DF2": -1.73, "optB88-vdW": -1.95, "spread": "0.51 eV (23%)"}, "vibrations": "calculated", "notes_on_the_results": {"doubts": ["No barrier was found on the path to its product, so its rate is an upper limit."]}}, "log10_rate_of_the_fastest_reaction_per_site_per_second": {"r²SCAN+rVV10": [5.3, 4.9, 2.1], "rev-vdW-DF2": [4.8, 1.3, -1.0], "optB88-vdW": [5.3, 2.9, 0.3], "spread": [0.5, 3.6, 3.1]}, "other_reactions": [{"equation": "EtI → C₂H₄I* + H*, by C–H scission, with the H going to the face's N", "doubts": ["Some of these results are doubtful; see the notes after them."], "r²SCAN+rVV10": {"top_eV": 0.38, "reaction_energy_eV": 0.12}, "notes_on_the_results": {"doubts": ["At 400 °C its product mostly falls back.", "Another proposed path, which might be lower, came to nothing in DFT."]}}]}, "SiO₂": {"cell": "1.45 nm², 101 atoms before the gas, 1×1 k-points and 540 eV", "whole_molecule": {"held_by": "1 hydrogen bond between its I and the face's H", "shortest_distances_Å": {"its I to the face's H": 2.71}, "bader_charge_of_the_bound_molecule_e": 0.06, "binding_energy_eV": {"r²SCAN+rVV10": -0.75, "rev-vdW-DF2": -0.73, "optB88-vdW": -0.93, "HSE06-D3(BJ)": -0.88, "ωB97M-V": -0.76, "spread": "0.20 eV (27%)"}, "vibrations": "calculated", "desorption": {"log10_prefactor_per_second_at_400_C": 15.9, "log10_rate_constant_per_second": {"r²SCAN+rVV10": [10.1, 11.4, 12.2], "rev-vdW-DF2": [10.3, 11.6, 12.4], "optB88-vdW": [8.4, 10.1, 11.1], "HSE06-D3(BJ)": [8.8, 10.4, 11.4], "ωB97M-V": [10.0, 11.4, 12.2], "spread": [1.9, 1.5, 1.3]}}}, "fastest_reaction_by_r²SCAN+rVV10_at_400_C": {"equation": "O–H* + EtI → O–C₂H₅* + HI", "sort": "exchange of its I with the face's O–H", "lengths_at_its_top_Å": {"O–H, parting": 0.99, "C–I, parting": 3.26, "H–I, forming": 2.37, "C–O, forming": 2.37}, "barrier_eV": {"r²SCAN+rVV10": 2.0, "rev-vdW-DF2": 1.96, "optB88-vdW": 1.98, "HSE06-D3(BJ)": 2.22, "spread": "0.26 eV (13%)"}, "top_eV": {"r²SCAN+rVV10": 1.26, "rev-vdW-DF2": 1.24, "optB88-vdW": 1.05, "HSE06-D3(BJ)": 1.34, "spread": "0.29 eV (23%)"}, "reaction_energy_with_the_by_product_in_the_gas_eV": {"r²SCAN+rVV10": 0.35, "rev-vdW-DF2": 0.32, "optB88-vdW": 0.27, "HSE06-D3(BJ)": 0.33, "spread": "0.08 eV (23%)"}, "desorption_barrier_of_the_by_product_eV": {"r²SCAN+rVV10": 0.52, "rev-vdW-DF2": 0.5, "optB88-vdW": 0.58, "HSE06-D3(BJ)": 0.61, "spread": "0.11 eV (21%)"}, "vibrations": "calculated", "log10_prefactor_per_second_at_400_C": 12.9}, "log10_rate_of_the_fastest_reaction_per_site_per_second": {"r²SCAN+rVV10": [-10.7, -7.9, -6.1], "rev-vdW-DF2": [-10.5, -7.7, -5.9], "optB88-vdW": [-8.7, -6.4, -4.8], "HSE06-D3(BJ)": [-11.4, -8.5, -6.6], "spread": [2.7, 2.1, 1.8]}}}, "inhibitor_layers": {"TiN(100)": {"form": "a layer of C₂H₅ and I from EtI, held by C–Ti bonds (EtI → C₂H₅* + I*)", "doubts": ["Some of these results are doubtful; see the notes after them."], "molecules_in_the_cell": 3, "molecules_per_nm2": 1.7, "height_Å": 3.8, "bonds_to_the_face_of_its_largest_fragment": {"C–Ti": {"for_each_molecule": 1.0, "mean_Å": 2.13}}, "share_of_the_face_hidden_from_above": 0.53, "widest_opening_from_above_Å": 5.0, "widest_opening_with_one_missing_Å": 8.2, "energy_of_adding_the_first_eV": {"r²SCAN+rVV10": -2.29, "rev-vdW-DF2": -1.78, "optB88-vdW": -1.99, "spread": "0.51 eV (22%)"}, "loss_by_heat": {"equation": "C₂H₅* → C₂H₄ + H*", "doubts": ["Some of these results are doubtful; see the notes after them."], "top_eV": {"r²SCAN+rVV10": 1.34, "rev-vdW-DF2": 1.21, "optB88-vdW": 1.2, "spread": "0.14 eV (10%)"}, "reaction_energy_with_the_by_product_in_the_gas_eV": {"r²SCAN+rVV10": 1.78, "rev-vdW-DF2": 1.58, "optB88-vdW": 1.63, "spread": "0.20 eV (11%)"}, "vibrations": "calculated", "log10_rate_per_molecule_per_second": {"r²SCAN+rVV10": [1.0, 3.8, 5.6], "rev-vdW-DF2": [2.5, 4.9, 6.5], "optB88-vdW": [2.3, 4.9, 6.5], "spread": [1.5, 1.1, 0.9]}, "notes_on_the_results": {"doubts": ["The layer is crowded, in that its weakest molecule gains 0.3 eV less than a lone one in r²SCAN+rVV10. Any one molecule's loss can relieve that, so a fast loss may only thin the layer."]}}, "loss_by_H₂": {"equation": "C₂H₅* + H₂ → C₂H₆ + H*", "doubts": ["Some of these results are doubtful; see the notes after them."], "top_eV": {"r²SCAN+rVV10": 0.41, "rev-vdW-DF2": 0.43, "optB88-vdW": 0.5, "spread": "0.09 eV (22%)"}, "reaction_energy_with_the_by_product_in_the_gas_eV": {"r²SCAN+rVV10": -0.04, "rev-vdW-DF2": -0.06, "optB88-vdW": 0.03, "spread": "0.09 eV"}, "vibrations": "calculated", "log10_rate_per_molecule_per_second": {"r²SCAN+rVV10": [-1.2, -0.2, 0.4], "rev-vdW-DF2": [-1.4, -0.4, 0.3], "optB88-vdW": [-2.0, -0.9, -0.1], "spread": [0.8, 0.7, 0.5]}, "notes_on_the_results": {"doubts": ["The layer is crowded, in that its weakest molecule gains 0.3 eV less than a lone one in r²SCAN+rVV10. Any one molecule's loss can relieve that, so a fast loss may only thin the layer."]}}, "notes_on_the_results": {"doubts": ["The program warned of the cell with 1 molecule (density in vacuum).", "The program warned of the cell with 2 molecules (density in vacuum).", "The program warned of the cell with 3 molecules (density in vacuum).", "The program warned of the cell with 4 molecules (density in vacuum)."]}}, "SiO₂": {"no_layer": "No layer was built, since by r²SCAN+rVV10 the whole molecule leaves within a second even at 100 °C, and no reaction that was found would leave a lasting product within an hour at 1 kPa and up to 400 °C."}}, "precursor_on_a_full_layer": {"TiN(100)": {"note": "These take the layer as given, though r²SCAN+rVV10 doesn't show it to stay at 250 or 400 or 550 °C.", "cell": "1.78 nm², with 184 atoms in the slab and its layer, 2×2 k-points and a cutoff of 510 eV", "doubts": ["Some of these results are doubtful; see the notes after them."], "not_searched": ["No further reaction was searched, since in the learned potential the precursor reacts freely with the face itself."], "whole_molecule": {"held_by": "bonding of its Cl to the face's Ti and bonding of its Mo to the face's N", "shortest_distances_Å": {"its Cl to the face's Ti": 2.39}, "height_of_its_Mo_above_the_undisturbed_layer's_highest_heavy_atom_Å": -0.5, "bader_charge_of_the_bound_molecule_e": -1.32, "binding_energy_eV": {"r²SCAN+rVV10": -5.46, "rev-vdW-DF2": -4.77, "optB88-vdW": -4.98, "spread": "0.69 eV (13%)"}, "vibrations": "estimated", "desorption": {"log10_prefactor_per_second_at_400_C": 19.3, "log10_rate_constant_per_second": {"r²SCAN+rVV10": [-32.5, -21.0, -13.6], "rev-vdW-DF2": [-25.9, -15.8, -9.4], "optB88-vdW": [-27.9, -17.3, -10.7], "spread": [6.6, 5.2, 4.2]}}}, "fastest_reaction_by_r²SCAN+rVV10_at_400_C": {"equation": "MoCl₅ → MoCl₄* + Cl*", "doubts": ["Some of these results are doubtful; see the notes after them."], "sort": "scission of its Mo–Cl bond", "lengths_at_its_top_Å": {"Mo–Cl, parting": 3.38}, "barrier_eV": {"r²SCAN+rVV10": 0.98, "rev-vdW-DF2": 0.93, "optB88-vdW": 0.89, "spread": "0.09 eV (9%)"}, "top_eV": {"r²SCAN+rVV10": -4.48, "rev-vdW-DF2": -3.84, "optB88-vdW": -4.09, "spread": "0.64 eV (14%)"}, "reaction_energy_eV": {"r²SCAN+rVV10": -5.31, "rev-vdW-DF2": -4.62, "optB88-vdW": -4.81, "spread": "0.69 eV (13%)"}, "vibrations": "from the clean face and estimated", "log10_prefactor_per_second_at_400_C": 13.2, "notes_on_the_results": {"doubts": ["By r²SCAN+rVV10 at 400 °C its product mostly falls back, so its rate rests on the assumed further step, and would be higher if that is quicker.", "The search moved inhibitors by up to 1.9 Å across the face, and the energies include that. No barrier to those moves was calculated, so the layer may block more than this shows."]}}, "log10_rate_of_the_fastest_reaction_per_site_per_second": {"r²SCAN+rVV10": [-1.5, -1.1, -0.8], "rev-vdW-DF2": [-1.5, -1.0, -0.7], "optB88-vdW": [-1.6, -1.1, -0.8], "spread": [0.1, 0.1, 0.1]}, "notes_on_the_results": {"doubts": ["The search moved inhibitors by up to 3.0 Å across the face, and the energies include that. No barrier to those moves was calculated, so the layer may block more than this shows."]}}}, "precursor_on_a_layer_with_one_molecule_missing": {"TiN(100)": {"note": "These take the layer as given, though r²SCAN+rVV10 doesn't show it to stay at 250 or 400 or 550 °C.", "cell": "1.78 nm², with 176 atoms in the slab and its layer, 2×2 k-points and a cutoff of 510 eV", "doubts": ["Some of these results are doubtful; see the notes after them."], "not_searched": ["No further reaction was searched, since in the learned potential the precursor reacts freely with the face itself."], "whole_molecule": {"held_by": "bonding of its Cl to the face's Ti and bonding of its Mo to the face's N", "shortest_distances_Å": {"its Cl to the face's Ti": 2.4}, "height_of_its_Mo_above_the_undisturbed_layer's_highest_heavy_atom_Å": -0.5, "bader_charge_of_the_bound_molecule_e": -1.37, "binding_energy_eV": {"r²SCAN+rVV10": -6.21, "rev-vdW-DF2": -5.44, "optB88-vdW": -5.67, "spread": "0.77 eV (12%)"}, "vibrations": "estimated", "desorption": {"log10_prefactor_per_second_at_400_C": 19.3, "log10_rate_constant_per_second": {"r²SCAN+rVV10": [-39.7, -26.5, -18.2], "rev-vdW-DF2": [-32.3, -20.8, -13.5], "optB88-vdW": [-34.5, -22.5, -14.9], "spread": [7.4, 5.7, 4.7]}}}, "fastest_reaction_by_r²SCAN+rVV10_at_400_C": {"equation": "MoCl₅ → MoCl₄* + Cl*", "doubts": ["Some of these results are doubtful; see the notes after them."], "sort": "scission of its Mo–Cl bond", "lengths_at_its_top_Å": {"Mo–Cl, parting": 3.35}, "barrier_eV": {"r²SCAN+rVV10": 1.07, "rev-vdW-DF2": 1.0, "optB88-vdW": 0.96, "spread": "0.11 eV (10%)"}, "top_eV": {"r²SCAN+rVV10": -5.14, "rev-vdW-DF2": -4.43, "optB88-vdW": -4.7, "spread": "0.71 eV (14%)"}, "reaction_energy_eV": {"r²SCAN+rVV10": -6.37, "rev-vdW-DF2": -5.63, "optB88-vdW": -5.89, "spread": "0.74 eV (12%)"}, "vibrations": "from the clean face and estimated", "log10_prefactor_per_second_at_400_C": 13.2, "notes_on_the_results": {"doubts": ["By r²SCAN+rVV10 at 400 °C its product mostly falls back, so its rate rests on the assumed further step, and would be higher if that is quicker.", "Its saddle wasn't followed down to the reactants and the products.", "The search moved inhibitors by up to 3.0 Å across the face, and the energies include that. No barrier to those moves was calculated, so the layer may block more than this shows."]}}, "log10_rate_of_the_fastest_reaction_per_site_per_second": {"r²SCAN+rVV10": [1.5, 1.3, 1.2], "rev-vdW-DF2": [1.8, 1.5, 1.4], "optB88-vdW": [2.1, 1.8, 1.5], "spread": [0.6, 0.5, 0.3]}, "notes_on_the_results": {"doubts": ["The search moved inhibitors by up to 3.0 Å across the face, and the energies include that. No barrier to those moves was calculated, so the layer may block more than this shows."]}}}, "comparison": {"about": "These are calculated steps on ideal slabs, and no forecast of whether or where a film grows, even where the methods agree. A rule that we built on such steps called 22 of 50 published cases of selective deposition rightly (44%), where always saying “no selectivity” gets 25. What follows comes from the same states as the rates above. The precursor's uptake is how often an empty site gains it for at least a second. Where the bound molecule stays that long, every collision is assumed to count, less any that a calculated saddle before that state turns back. Otherwise it's the collisions times the chance of its likeliest reaction that leaves its central atom there. It has a range where a product can fall back or carry that atom off, or where the whole molecule, if it ignored its neighbours, would fill most sites but leaves within a second, as the further step that uses that state up takes a second or no time. Where r²SCAN+rVV10 has a by-product leave within that second, its calculated exit is the further step, and gives no range. By our own criterion the inhibitor stays where a lone molecule takes the layer's form within 100 s at 100 Pa, and then can't return to the gas within a second. A form that loses an H to a metal, or an acidic one to a bare metallic nitride's N or a metal's adsorbed O (whose hop to the metal is assumed), stays instead unless it's over 0.2 eV uphill in free energy, with that H adsorbed or gone as H₂ at 0.1 Pa, and always where we lack the H's energy. The layer is then taken to be complete, unless heat removes one of its molecules, or takes one over the top of a scission on a metal (other than a β hydrogen's), within a second, which may only thin it, and the precursor then has no rate. Nor has it where a form that wouldn't last crosses such a top, or loses one of two fragments other than H, sooner than it returns to the gas. Otherwise, where no form stays the surface is taken to be clean, though a few molecules may still break there, and where only another form does, whose layer wasn't calculated, the precursor has no rate. A layer is full by our own cut-off on what a further molecule gains, and a missing molecule's site is as it was before the inhibitor came. Further bonds, cross-links and reactions of a molecule's leftover ligands are left out, and only a few sorts of loss were searched. A form that has given off a by-product is assumed not to return, though on a hydroxylated oxide it might, by taking a neighbouring OH's proton.", "the_inhibitor's_fate": {"TiN(100)": {"r²SCAN+rVV10": ["thins or decomposes", "thins or decomposes", "thins or decomposes"], "rev-vdW-DF2": ["thins or decomposes", "thins or decomposes", "thins or decomposes"], "optB88-vdW": ["thins or decomposes", "thins or decomposes", "thins or decomposes"]}, "SiO₂": {"r²SCAN+rVV10": ["reacts too slowly to stay", "reacts too slowly to stay", "reacts too slowly to stay"], "rev-vdW-DF2": ["reacts too slowly to stay", "reacts too slowly to stay", "reacts too slowly to stay"], "optB88-vdW": ["reacts too slowly to stay", "reacts too slowly to stay", "reacts too slowly to stay"], "HSE06-D3(BJ)": ["reacts too slowly to stay", "reacts too slowly to stay", "reacts too slowly to stay"]}}, "log10_of_the_precursor's_uptake_on_TiN(100)_over_that_on_SiO₂": {"without the inhibitor": {"r²SCAN+rVV10": [1.0, 1.8, 2.2], "rev-vdW-DF2": [2.0, 2.5, 2.8], "optB88-vdW": [0.0, 0.4, 1.0], "spread": [2.0, 2.1, 1.8]}}, "at_400_C": {"the inhibitor": "By r²SCAN+rVV10, on TiN(100) the inhibitor thins or decomposes, and on SiO₂ it reacts too slowly to stay. On TiN(100) the layer's form lasts only by the energy of its own first molecule, which is lower than that of the product that the reaction's path reached. On TiN(100) heat removes a better-held molecule of the layer in about 10^-4 s (C₂H₅* → C₂H₄ + H*, +1.8 eV). What that leaves can differ from the calculated gap. On TiN(100) H₂ removes a better-held molecule of the layer in about 10^0 s (C₂H₅* + H₂ → C₂H₆ + H*, +0.0 eV), which may only thin it, as it's crowded. What that leaves can differ from the calculated gap.", "without the inhibitor": "By r²SCAN+rVV10, on TiN(100) the precursor binds by 6.6 eV and stays, and is assumed to be taken up at every collision, which is an upper limit, as any barrier on its way in is left out. On SiO₂ the precursor is taken up by reacting (O–H* + MoCl₅ → O–MoCl₄* + HCl), at about 10^2 s⁻¹. On SiO₂ that reaction may have an easier way than the one that is given, so the rate may be too low. Its calculated uptake is at least tenfold faster on TiN(100) by r²SCAN+rVV10 and rev-vdW-DF2, but within tenfold on the two by optB88-vdW. It's over 1 s⁻¹ on both by all 3 methods."}}, "run_times": {"about": "Measured hours of all the calculations that this pair draws on, most of which other records share. A card is a GPU.", "programs": ["dft", "dft", "PET-MAD-S 1.6.0", "simple-dftd3 1.7"], "r²SCAN+rVV10": {"core_hours": 1759.16, "card_hours": 0.23}, "rev-vdW-DF2": {"core_hours": 99.45}, "optB88-vdW": {"core_hours": 98.82}, "HSE06-D3(BJ)": {"core_hours": 5.58, "card_hours": 0.06}, "ωB97M-V": {"core_hours": 2.07, "card_hours": 0.01}, "searches, and other runs": {"core_hours": 282.3, "card_hours": 0.16}}}